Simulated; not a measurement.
{"formula": "MnScInBr6", "space_group": "P312", "property": "magnetic ground state among collinear orders", "method": {"name": "r²SCAN+U+rVV10 (U = 1.7 eV on Mn)", "program": "dft", "known_error": "On oxides and halides with a U in our tests, it told rightly whether a magnet has a net moment or is an antiferromagnet in 158 of 184, missed measured ordered moments by 0.3 μB on average, and gave an order to 10 of 11 that really have none. Its competing phases and elements may have used any of our builds. Put on one zero, their energies agreed within 0.13 meV per atom in nine of ten, but about one magnetic run in fifty ended in another state."}, "notes": ["The moments are spins alone, and a site's is that within a sphere whose radius is about 0.4 of its atom's shortest bond.", "In our tests on five chlorides and bromides, the gap in r²SCAN with a U was up to 1.5 eV too narrow."], "caution": "Some of these results are doubtful; see the notes after them.", "values": {"magnetic_order": "antiferromagnetic", "kind_of_order_is_decided_in_this_method": true, "net_moment_μB_per_formula_unit": 0.0, "site_moments_μB": {"Mn": [4.55, -4.55]}, "list_of_orders": [{"order": "the ground state's order (spins opposed in none of the Mn–Mn pairs at 6.91 Å and all at 6.94 Å)", "energy_meV_per_magnetic_atom": -0.7}, {"order": "spins opposed in 2/3 of the Mn–Mn pairs at 6.91 Å and all at 6.94 Å", "energy_meV_per_magnetic_atom": -0.6}, {"order": "spins opposed in 2/3 of the Mn–Mn pairs at 6.91 Å and none at 6.94 Å", "energy_meV_per_magnetic_atom": -0.5}, {"order": "parallel spins", "energy_meV_per_magnetic_atom": 0}]}, "structure": {"cell": {"a": 6.907, "c": 6.94}, "sites": [["Mn", "1a", 0, 0, 0], ["Sc", "1c", "1/3", "2/3", 0], ["In", "1f", "2/3", "1/3", 0.5], ["Br", "6l", 0.0411, 0.3371, 0.2225]], "relaxed_in": "r²SCAN+U+rVV10 (U = 1.7 eV on Mn)", "starting_structure": "a calculated one from the Alexandria database"}, "ground_state": {"method": "r²SCAN+U+rVV10", "program": "dft", "energy_above_hull_meV_per_atom": 32}, "notes_on_the_results": {"notes": ["By their coarse meshes of k-points, the list's energies can be several meV off.", "The lowest orders that were compared lie within 1 meV per magnetic atom of each other, so in this method the crystal would order only below about 10 K, if at all, unless other pairs of spins couple more strongly.", "Spins are parallel out to 6.91 Å, and opposed in all of the Mn–Mn pairs at 6.94 Å and in all at 9.79 Å. The spins form alternating (001) layers, 6.9 Å apart. With its spins parallel, the net moment is 5.00 μB per formula unit, which counts the spin outside the spheres too.", "This is the lowest state found from four collinear starts. The list's distances and energies, per Mn, are from rougher runs with fewer k-points, on the structure relaxed from parallel spins. With the full k-points, and relaxed only where that promised a gain, this state lies 0.8 meV per Mn below parallel spins. Relaxing this order promised next to no gain, so its structure is the one to which the parallel start relaxed."]}}